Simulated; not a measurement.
{"formula": "MgFeIr6", "space_group": "P4/mmm", "property": "magnetic ground state among collinear orders", "method": {"name": "r²SCAN", "program": "dft", "known_error": "On metals of V to Ni other than oxides and halides in our tests, it told rightly whether a magnet has a net moment or is an antiferromagnet in 82 of 96, made strong magnets' net moments 14% too large on average, and gave moments to 13 of 22 that have no magnetic order. Its competing phases and elements may have used any of our builds. Put on one zero, their energies agreed within 0.13 meV per atom in nine of ten, but about one magnetic run in fifty ended in another state."}, "notes": ["The moments are spins alone, and a site's is that within a sphere whose radius is about 0.4 of its atom's shortest bond.", "A label such as Ir3 counts that element's sites, in the structure's order.", "The values with spin–orbit coupling rest on a further run, with no atom moved and the spins started along c. All the others leave it out.", "r²SCAN puts the magnetic metals Cr, Fe and Co too low in energy beside many of their compounds, so one that has been made can seem unstable, most of all where that element is among its competing phases.", "Plain r²SCAN's moments in the antiferromagnetic metals that we tested were about right where the measured ones are large, but 1 to 2 μB too high where those are about 2 μB or less. Plain r²SCAN also gives moments, small or large, to many metals that have no magnetic order."], "caution": "Some of these results are doubtful; see the notes after them.", "values": {"magnetic_order": "antiferromagnetic", "kind_of_order_is_decided_in_this_method": true, "net_moment_μB_per_formula_unit": 0.0, "site_moments_μB": {"Fe": [3.21, -3.21], "Ir3": [0.09, -0.09, 0.0]}, "with_spin_orbit": {"sizes_of_spin_moments_μB": {"Fe": 3.19}}, "without_it_on_the_same_k_points": {"sizes_of_spin_moments_μB": {"Fe": 3.21}}, "list_of_orders": [{"order": "the ground state's order (spins opposed in half of the Fe–Fe pairs at 3.84 Å and all at 7.66 Å)", "energy_meV_per_magnetic_atom": -77}, {"order": "spins opposed in half of the Fe–Fe pairs at 3.84 Å and none at 7.66 Å", "energy_meV_per_magnetic_atom": -68}, {"order": "spins opposed in none of the Fe–Fe pairs at 3.84 Å and all at 7.66 Å", "energy_meV_per_magnetic_atom": -18.9}, {"order": "parallel spins", "energy_meV_per_magnetic_atom": 0}, {"order": "spins opposed in all of the Fe–Fe pairs at 3.84 Å and all at 7.66 Å", "energy_meV_per_magnetic_atom": 107}]}, "structure": {"cell": {"a": 3.835, "c": 7.681}, "sites": [["Mg", "1a", 0, 0, 0], ["Fe", "1b", 0, 0, 0.5], ["Ir", "1c", 0.5, 0.5, 0], ["Ir", "1d", 0.5, 0.5, 0.5], ["Ir", "4i", 0, 0.5, 0.2571]], "relaxed_in": "r²SCAN", "starting_structure": "a calculated one from the Alexandria database"}, "ground_state": {"method": "r²SCAN", "program": "dft", "energy_above_hull_meV_per_atom": 82}, "notes_on_the_results": {"notes": ["By their coarse meshes of k-points, the list's energies can be several meV off.", "Spins are opposed in half of the Fe–Fe pairs at 3.84 Å and in all at 5.42 Å. The spins form alternating (101) layers, 3.4 Å apart.", "This is the lowest state found from seven collinear starts. The list's distances and energies, per Fe, are from rougher runs with fewer k-points, on the structure relaxed from parallel spins. With the two compared states relaxed and with the full k-points, this state lies 91 meV per Fe below parallel spins. The list leaves out further states, from +125 up."]}}